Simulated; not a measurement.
{"material": "amorphous SiO₂/largely crystalline HfO₂ with an oxide layer of 50% Ba and 50% Ca", "family": "dipole layers between amorphous silica and largely crystalline hafnia", "design": {"dopant": "Ca", "codopant": "Ba", "share": 50}, "added_cations_1e14_per_cm2": {"Ba": 3.63, "Ca": 3.63}, "method": "Learned potentials made this structure. NEP89 quenched the two films, and PET-MAD relaxed them, and then, with every mass set to 25 u, melted the middle of the stack at 5000 K, held it at 3200 K for 4.5 ps, cooled it to 1400 K in 9 ps and then to 100 K, and relaxed it. r²SCAN at 500 eV (PAW, Γ point, dipole correction) then relaxed it for up to 12 steps, towards 0.12 eV/Å. Atoms tagged 0 stayed where the potentials put them, and those tagged 2 moved as one body. The undoped stacks' and crystalline oxides' values were calculated beforehand in the DFT code, with the same PAW files. A threshold shift is the vacuum step of a blank, which is the same stack with a layer of HfO₂, less this stack's.", "check_against_measurements": "This method missed its check: for six elements, differences between mean shifts were 0.32 V off, where 0.25 was allowed and predicting no change gives 0.44. That supports a large change's direction, and not its size. The other quantities are unchecked. No measured shift was compared for Ba. No measured shift was compared for Ca.", "limits": "There is no silicon channel, gate metal or fixed charge, and the layer was put at the interface by hand. The potentials have no explicit long-range electrostatics. PET-MAD's energies favour large dipoles more than r²SCAN's do, so it probably exaggerates differences between layers. The slab's free faces can set its gap. The melt's height is fixed by an assumed volume for each oxide, which the added thickness mostly repeats.", "note": "This is one small glass. Its step scatters from glass to glass by 0.6 to 1.2 V, depending on the layer, so only the mean of many is a prediction. A state's shares are as the DFT code divides it among the atoms, and another division would give other shares.", "zero_of_the_shifts": "The blank only adds HfO₂ to HfO₂, which should shift nothing, yet its vacuum step lies 0.26 ± 0.05 V from that of the stack with no layer, for an unknown cause. So the zero of these shifts is unsure by about that much, and those from the blank were mostly more negative than the measured ones.", "threshold_shift_of_all_cells_V": {"mean": -1.093, "standard_error": 0.077, "cells": 128, "mean_from_the_stack_with_no_layer": -0.828}, "r2SCAN": {"vacuum_step_hafnia_less_silica_eV": 0.097, "slab_gap_eV": 3.744, "highest_filled_state_shares": {"O": 0.95, "Si": 0.01, "Hf": 0.03, "Ba": 0.0, "Ca": 0.0}, "lowest_empty_state_shares": {"O": 0.64, "Si": 0.24, "Hf": 0.01, "Ba": 0.08, "Ca": 0.03}, "threshold_shift_V": -1.69, "largest_force_left_eV_per_angstrom": 0.296, "dopants": {"Ba": {"effective_coordination_number": 5.33, "oxygen_bond_angstrom": 2.716, "share_of_its_oxygens_on_Si": 0.71, "share_of_its_oxygens_on_Hf": 0.33}, "Ca": {"effective_coordination_number": 4.59, "oxygen_bond_angstrom": 2.312, "share_of_its_oxygens_on_Si": 0.62, "share_of_its_oxygens_on_Hf": 0.46}}, "Si_O_Si_bridges": 42, "oxygens_on_one_Si": 12, "O_O_bonds": 0}, "structure_from_the_learned_potentials": {"cell_angstrom": [10.5, 10.5, 29.0], "elements": "O O O Si O Si O Si O O O Si Si O Si O Si O O Si O O O Si Si O O O Si Si O Si O Si O Si O Si O Si O O Si O Si O O O O Si O O O O O O O O O O Si O Si O Si O O O O O Si O O O O O Hf O Hf Hf Hf Hf O O O O Hf O O Hf O O Hf O O Hf O O Hf O O O Hf O O O O Hf O Hf Hf O O O Hf O Hf O Hf O Hf O O Hf O O O O O O O O O O Hf Hf O Hf O Hf O O Hf O O Ba Ba O Ca Ca Ba O Ca Ba O O O Ca O O", "tags": "0001011001011100000101101101110001101010100110110100101011000011010100011111211122112121222222122211211121212212221112121112222121121121221221121111111111111111", "positions_angstrom": [[5.747, 2.725, 7.555], [1.735, 3.892, 5.587], [0.318, 4.396, 7.733], [6.555, 2.772, 8.953], [6.294, 5.914, 7.416], [5.623, 8.213, 15.014], [1.514, 4.144, 10.344], [0.259, 4.372, 6.106], [9.318, 0.576, 5.325], [8.458, 6.555, 11.955], [5.131, 6.697, 5.32], [8.239, 0.947, 10.346], [0.486, 4.943, 9.306], [1.262, 3.242, 13.047], [8.843, 1.992, 5.985], [10.344, 5.91, 5.703], [7.461, 5.685, 8.518], [9.013, 8.357, 5.965], [1.593, 8.544, 7.689], [6.305, 9.504, 11.0], [6.5, 4.325, 5.364], [5.578, 9.02, 9.651], [8.019, 0.876, 14.796], [5.953, 2.95, 5.966], [1.448, 8.011, 9.242], [5.887, 5.496, 11.782], [3.918, 0.04, 8.552], [9.598, 4.968, 10.193], [9.395, 5.16, 11.879], [4.177, 8.962, 8.884], [9.634, 3.344, 5.495], [9.035, 6.769, 6.167], [1.346, 0.962, 8.358], [1.597, 4.437, 12.082], [5.645, 2.613, 13.096], [6.416, 5.857, 5.786], [0.423, 8.657, 10.233], [2.049, 9.017, 6.206], [7.326, 1.356, 9.075], [10.226, 0.905, 8.388], [7.023, 6.573, 9.778], [4.352, 7.884, 7.658], [3.193, 3.701, 6.315], [1.278, 6.374, 9.125], [6.897, 6.639, 11.424], [0.735, 9.336, 5.349], [3.022, 8.255, 9.802], [7.116, 8.863, 14.649], [9.304, 1.963, 7.554], [6.08, 1.952, 11.735], [8.743, 6.346, 7.74], [9.842, 10.011, 7.662], [3.056, 5.091, 12.264], [4.4, 3.028, 5.402], [7.895, 9.895, 10.729], [3.531, 5.275, 6.796], [5.62, 2.8, 10.318], [5.776, 7.707, 16.59], [7.236, 1.981, 5.65], [2.794, 10.474, 6.314], [9.833, 9.723, 6.061], [7.792, 6.409, 5.212], [7.728, 10.065, 15.666], [7.734, 1.859, 11.574], [3.943, 6.858, 6.422], [9.792, 1.039, 9.953], [7.516, 4.09, 8.834], [0.421, 5.65, 12.285], [2.828, 7.73, 5.609], [3.059, 2.506, 7.437], [2.815, 0.906, 7.667], [6.436, 8.154, 11.872], [2.233, 2.717, 19.977], [4.102, 2.625, 18.023], [9.218, 5.474, 19.766], [0.665, 7.918, 18.115], [0.499, 5.588, 23.358], [3.99, 5.212, 18.016], [9.251, 4.072, 18.153], [0.494, 1.431, 19.576], [2.25, 8.252, 22.253], [7.498, 5.589, 23.358], [2.323, 4.101, 16.179], [3.888, 10.399, 18.012], [7.5, 6.841, 21.774], [5.496, 6.722, 14.353], [9.248, 8.252, 22.256], [5.709, 2.748, 20.106], [7.497, 4.117, 21.97], [5.745, 3.001, 22.26], [0.498, 9.367, 21.97], [9.247, 4.441, 23.785], [7.5, 0.336, 23.364], [7.496, 1.59, 21.782], [7.594, 8.229, 18.365], [0.498, 0.335, 23.364], [5.753, 9.689, 23.786], [2.248, 4.439, 23.788], [2.223, 3.99, 18.211], [9.292, 2.742, 20.092], [7.501, 9.37, 21.967], [5.905, 0.233, 19.522], [7.508, 6.644, 19.644], [7.481, 2.757, 18.114], [5.743, 1.633, 23.736], [7.48, 5.372, 17.982], [2.246, 6.881, 23.726], [0.508, 6.525, 19.645], [5.748, 6.884, 23.728], [3.997, 5.588, 23.356], [5.752, 4.046, 18.124], [3.995, 4.115, 21.968], [9.246, 9.687, 23.788], [9.25, 1.631, 23.736], [2.257, 9.292, 18.693], [9.393, 7.995, 20.117], [5.636, 9.052, 18.206], [2.246, 1.629, 23.739], [9.487, 9.147, 18.294], [5.746, 4.443, 23.782], [4.07, 1.356, 19.6], [5.666, 7.988, 20.064], [0.437, 2.688, 17.986], [2.246, 2.998, 22.263], [0.498, 6.84, 21.773], [3.998, 6.841, 21.773], [2.251, 9.686, 23.783], [0.526, 5.207, 18.035], [9.251, 6.882, 23.73], [0.672, 10.447, 18.136], [2.215, 7.966, 20.21], [0.498, 1.588, 21.781], [2.262, 5.43, 19.838], [4.368, 9.19, 14.901], [9.246, 3.0, 22.262], [4.011, 6.497, 19.684], [3.995, 1.589, 21.781], [5.751, 8.252, 22.254], [5.78, 5.448, 19.772], [4.0, 0.336, 23.364], [4.003, 9.368, 21.97], [9.046, 0.269, 19.42], [7.47, 1.531, 19.684], [0.498, 4.115, 21.971], [6.556, 10.348, 16.794], [3.191, 6.584, 16.025], [9.813, 8.76, 12.35], [5.922, 4.101, 16.011], [7.692, 3.012, 14.621], [0.527, 3.431, 15.181], [4.548, 1.189, 15.729], [3.783, 7.902, 18.203], [4.868, 4.726, 13.605], [4.021, 5.364, 9.99], [8.751, 4.133, 12.87], [9.056, 9.414, 16.339], [2.311, 0.243, 20.052], [7.293, 5.987, 15.909], [5.61, 0.356, 11.578], [9.087, 4.187, 16.104]]}, "structure_after_r2SCAN": {"cell_angstrom": [10.5, 10.5, 29.0], "elements": "O O O Si O Si O Si O O O Si Si O Si O Si O O Si O O O Si Si O O O Si Si O Si O Si O Si O Si O Si O O Si O Si O O O O Si O O O O O O O O O O Si O Si O Si O O O O O Si O O O O O Hf O Hf Hf Hf Hf O O O O Hf O O Hf O O Hf O O Hf O O Hf O O O Hf O O O O Hf O Hf Hf O O O Hf O Hf O Hf O Hf O O Hf O O O O O O O O O O Hf Hf O Hf O Hf O O Hf O O Ba Ba O Ca Ca Ba O Ca Ba O O O Ca O O", "tags": "0001011001011100000101101101110001101010100110110100101011000011010100011111211122112121222222122211211121212212221112121112222121121121221221121111111111111111", "positions_angstrom": [[5.747, 2.725, 7.555], [1.735, 3.892, 5.587], [0.318, 4.396, 7.733], [6.585, 2.749, 8.932], [6.294, 5.914, 7.416], [6.392, 7.967, 14.519], [1.624, 4.181, 10.229], [0.259, 4.372, 6.106], [9.318, 0.576, 5.325], [8.534, 6.621, 11.918], [5.131, 6.697, 5.32], [8.239, 0.882, 10.321], [0.562, 4.984, 9.26], [1.38, 3.064, 12.702], [8.843, 1.992, 5.985], [10.344, 5.91, 5.703], [7.461, 5.685, 8.518], [9.013, 8.357, 5.965], [1.593, 8.544, 7.689], [6.347, 9.394, 10.889], [6.5, 4.325, 5.364], [5.688, 9.023, 9.474], [9.075, 0.542, 13.998], [5.953, 2.95, 5.966], [1.51, 8.027, 9.238], [5.994, 5.259, 11.616], [3.918, 0.04, 8.552], [9.675, 5.026, 10.122], [9.484, 5.248, 11.778], [4.22, 8.972, 8.863], [9.634, 3.344, 5.495], [9.035, 6.769, 6.167], [1.346, 0.962, 8.358], [1.708, 4.399, 11.954], [5.524, 2.395, 12.958], [6.416, 5.857, 5.786], [0.49, 8.703, 10.191], [2.049, 9.017, 6.206], [7.354, 1.327, 9.035], [10.226, 0.905, 8.388], [7.075, 6.556, 9.794], [4.352, 7.884, 7.658], [3.193, 3.701, 6.315], [1.343, 6.406, 9.068], [6.921, 6.537, 11.484], [0.735, 9.336, 5.349], [3.086, 8.264, 9.8], [7.726, 8.831, 13.938], [9.304, 1.963, 7.554], [6.025, 1.829, 11.594], [8.743, 6.346, 7.74], [9.842, 10.011, 7.662], [3.142, 5.058, 12.265], [4.4, 3.028, 5.402], [7.925, 9.82, 10.676], [3.531, 5.275, 6.796], [5.582, 2.707, 10.23], [6.93, 7.58, 16.008], [7.236, 1.981, 5.65], [2.794, 10.474, 6.314], [9.833, 9.723, 6.061], [7.792, 6.409, 5.212], [8.536, 9.883, 14.974], [7.688, 1.797, 11.529], [3.943, 6.858, 6.422], [9.793, 1.019, 9.95], [7.516, 4.09, 8.834], [0.532, 5.597, 12.219], [2.828, 7.73, 5.609], [3.059, 2.506, 7.437], [2.815, 0.906, 7.667], [6.276, 8.041, 11.736], [3.224, 2.63, 19.241], [5.048, 2.524, 17.328], [10.206, 5.414, 19.039], [1.686, 7.805, 17.28], [1.496, 5.497, 22.597], [4.961, 5.137, 17.255], [10.194, 3.98, 17.497], [1.477, 1.327, 18.826], [3.247, 8.161, 21.492], [8.495, 5.498, 22.597], [3.378, 3.949, 15.427], [4.861, 10.306, 17.38], [8.496, 6.75, 21.014], [6.336, 6.497, 13.836], [10.245, 8.161, 21.495], [6.697, 2.662, 19.345], [8.493, 4.026, 21.209], [6.742, 2.91, 21.499], [1.494, 9.276, 21.21], [10.244, 4.35, 23.024], [8.496, 0.245, 22.603], [8.493, 1.499, 21.022], [8.568, 8.268, 17.786], [1.495, 0.244, 22.604], [6.75, 9.598, 23.025], [3.245, 4.348, 23.027], [3.268, 3.896, 17.521], [10.293, 2.66, 19.318], [8.498, 9.279, 21.206], [6.892, 0.143, 18.814], [8.475, 6.565, 18.881], [8.462, 2.649, 17.385], [6.74, 1.542, 22.976], [8.479, 5.289, 17.23], [3.243, 6.79, 22.965], [1.502, 6.432, 18.893], [6.745, 6.793, 22.967], [4.994, 5.497, 22.595], [6.712, 3.937, 17.446], [4.992, 4.024, 21.207], [10.243, 9.596, 23.028], [10.247, 1.54, 22.976], [3.229, 9.209, 17.979], [10.48, 7.931, 19.319], [6.587, 8.962, 17.512], [3.242, 1.538, 22.978], [10.468, 9.038, 17.534], [6.742, 4.352, 23.021], [5.047, 1.259, 18.906], [6.603, 7.886, 19.312], [1.471, 2.579, 17.236], [3.243, 2.907, 21.502], [1.495, 6.749, 21.012], [4.995, 6.75, 21.012], [3.248, 9.595, 23.022], [1.533, 5.115, 17.255], [10.247, 6.791, 22.969], [1.667, 10.35, 17.334], [3.185, 7.856, 19.446], [1.495, 1.497, 21.02], [3.251, 5.329, 19.092], [5.021, 8.805, 14.565], [10.243, 2.91, 21.501], [4.99, 6.418, 18.917], [4.992, 1.498, 21.02], [6.748, 8.161, 21.493], [6.765, 5.373, 19.028], [4.997, 0.245, 22.603], [5.0, 9.277, 21.209], [10.053, 0.199, 18.615], [8.455, 1.412, 18.942], [1.495, 4.024, 21.21], [7.447, 10.349, 16.083], [3.416, 6.659, 15.426], [10.005, 8.951, 12.366], [6.833, 3.869, 15.395], [8.524, 2.678, 14.278], [1.445, 3.021, 14.889], [5.144, 0.967, 15.117], [4.725, 7.813, 17.43], [5.175, 4.474, 13.659], [4.122, 5.404, 9.988], [8.764, 4.223, 12.717], [9.851, 9.116, 15.576], [3.242, 0.154, 19.333], [8.224, 5.65, 15.031], [5.604, 0.227, 11.464], [10.028, 3.945, 15.475]]}, "run_times": ["melt and quench of 2 cells with the learned potential PET-MAD, 64 runs (160 atoms): 1,966 to 6,242 s each on 4 vCPUs (AMD EPYC, Intel Xeon).", "r²SCAN relaxation, 128 runs (160 atoms): 118 to 1,112 s each on 16 vCPUs (AMD EPYC, Intel Xeon).", "HSE06 single point, 4 runs (160 atoms): 519 to 1,405 s each on 16 vCPUs (AMD EPYC, Intel Xeon)."]}